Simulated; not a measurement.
{"formula": "Cr12BP3", "space_group": "P1", "property": "plasma frequency and Fermi velocity", "method": {"name": "r²SCAN", "program": "The DFT code and BoltzTraP2 26.3.1", "known_error": "In our tests on 28 metals, its plasma frequencies missed the measured ones by 13% in the median and were mostly too high, most of all in the magnets Fe and FeSn, at 1.7 and 2.6 times the measured."}, "notes": ["BoltzTraP2 interpolated the bands from 1691 irreducible k-points. The sums over the Fermi surface are at 300 K, without spin–orbit coupling. The plasma frequency is Drude's, unscreened. All electrons are taken to have one mean free path λ, which isn't calculated. Correlations that make electrons heavier are left out.", "These are the figures of the magnetic order that is given, and can change much with that order.", "The remaining notes are on the crystal's structure and ground state.", "r²SCAN puts the magnetic metals Cr, Fe and Co too low in energy beside many of their compounds, so one that has been made can seem unstable, most of all where that element is among its competing phases.", "r²SCAN can give a metal moments that are too large, or that the real one lacks, and can choose the wrong order.", "r²SCAN's large moments on Cr made several metals' volumes over 5% too large in our tests."], "caution": "The crystal's structure or ground state is in some doubt; see the notes after the results.", "values": {"plasma_frequency_eV": 0.8, "rms_fermi_velocity_1e5_m_per_s": 0.98, "resistivity_times_mean_free_path_1e-16_ohm_m2": 80.2, "lowest_plasma_frequency_eV": 0.67, "highest_plasma_frequency_eV": 0.91, "resistivity_times_mean_free_path_along_best_axis_1e-16_ohm_m2": 64.5, "resistivity_times_mean_free_path_along_worst_axis_1e-16_ohm_m2": 109, "spin_polarisation_of_current_percent": -33}, "structure": {"cell": {"a": 4.518, "b": 6.967, "c": 6.976, "alpha": 84.51, "beta": 71.2, "gamma": 71.64}, "sites": [["Cr", "1a", 0, 0, 0], ["Cr", "1a", 0.0138, 0.2185, 0.289], ["Cr", "1a", 0.0811, 0.1945, 0.6737], ["Cr", "1a", 0.1334, 0.5658, 0.7357], ["Cr", "1a", 0.1782, 0.7931, 0.3914], ["Cr", "1a", 0.3853, 0.4241, 0.318], ["Cr", "1a", 0.4065, 0.2714, 0.9553], ["Cr", "1a", 0.4601, 0.6559, 0.9537], ["Cr", "1a", 0.5678, -0.0104, 0.4071], ["Cr", "1a", 0.6814, 0.9281, 0.733], ["Cr", "1a", 0.7147, 0.5939, 0.5377], ["Cr", "1a", 0.8862, 0.6322, 0.1628], ["B", "1a", 0.2508, 0.8509, 0.6838], ["P", "1a", 0.4858, 0.9437, 0.097], ["P", "1a", 0.5855, 0.2677, 0.5976], ["P", "1a", 0.84, 0.3604, -0.002]], "relaxed_in": "r²SCAN", "starting_structure": "a calculated one from the Materials Project"}, "ground_state": {"method": "r²SCAN", "program": "dft", "energy_above_hull_meV_per_atom": 94, "magnetic_order": "ferrimagnetic", "kind_of_order_is_decided_in_this_method": false}, "notes_on_the_results": {"notes": ["The plasma frequency is 0.91 eV at 11° from a, 0.81 at 10° from [1−1−1] and 0.67 at 14° from [01−1], with a root mean square of 0.80.", "The resistivity times λ is 64.5 × 10⁻¹⁶ Ω m² at 12° from a, 78.3 at 9° from [1−1−1] and 109 at 13° from [01−1], with a harmonic mean of 80.2.", "The mean plasma frequency is 0.47 eV for the majority spin and 0.65 eV for the minority spin, which add in squares. In these sums the two spins have 0.11 and 0.20 states per eV and atom, with root-mean-square velocities of 0.95 and 1.00 × 10⁵ m/s. With one relaxation time, the current's spin polarisation is 33%, in favour of the minority spin.", "The remaining notes are on the crystal's structure and ground state.", "Against the structure on which the magnetic orders were first compared, the lowest one's relaxation strains the crystal by up to 1.4% and shifts atoms by up to 0.15 Å."]}, "run_times": {"this_property": ["r²SCAN single point with band energies, 9 runs (16 atoms, 486 k-points, spin-polarised): from 2.4 min (bands at 217 k-points) to 3.4 min (bands at 423 k-points) on 16 vCPUs (AMD EPYC), summing to 27 min.", "BoltzTraP2, band interpolation and Boltzmann transport, 3 runs (16 atoms, 13 bands): from 5 s (217 irreducible k-points) to 15 s (1,691 irreducible k-points) on 4 vCPUs (AMD EPYC), summing to 25 s.", "Together these used 7.3 vCPU-hours."]}}